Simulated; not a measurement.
{"formula": "Ag3Ge5P6", "space_group": "I-43m", "property": "electronic permittivity and Born charges", "method": {"name": "HSE06 perturbation theory, with the ions held, on the structure from r²SCAN", "program": "dft", "known_error": "In our tests of HSE06 on 19 crystals without moments, the electronic permittivity was typically 2% from the measured one, and at worst 35% too low."}, "notes": ["Those differ slightly, which adds to the error of any difference between the runs, and can by itself fail a check.", "The structure's stability wasn't tested in HSE06."], "caution": "Some of these results are doubtful; see the notes after them.", "structure": {"cell": {"a": 10.358}, "sites": [["Ag", "12e", 0.1951, 0, 0], ["Ge", "8c", 0.2123, 0.2123, 0.2123], ["Ge", "12d", 0.25, 0.5, 0], ["P", "24g", 0.1284, 0.1284, 0.6391]], "relaxed_in": "r²SCAN", "starting_structure": "a measured one from the Crystallography Open Database"}, "values": {"electronic_permittivity": null, "refractive_index": null, "principal_refractive_indices": null, "birefringence": null, "reflectance_below_the_gap": null, "electronic_polarisability_Å3_per_formula_unit": null, "electronic_permittivity_tensor": null, "born_charges_e": null}, "ground_state": {"method": "r²SCAN", "program": "dft", "energy_above_hull_meV_per_atom": 0, "magnetic_order": "none"}, "notes_on_the_results": {"notes": ["The numbers that follow are only as calculated, and are too unsure to count as results. The response to a field didn't converge with the k-points of our usual mesh, and no finer one was run.", "Electronic permittivity ε∞, with the ions held: 13.16. Well below the gap and above the vibrations, the mean gives a refractive index of 3.627.", "Born charges in e, as means over directions: Ag +0.90 (principal values +0.47, +1.01 and +1.22), Ge1 +1.05 (principal values +0.90, +0.90 and +1.34), Ge2 +1.85 (principal values +1.07, +2.24 and +2.24), P −1.72 (principal values −2.14, −1.66 and −1.37).", "Where the gap without exact exchange is narrow or closed, as it is here, HSE06's electronic permittivity can be far off.", "The remaining notes are on the crystal's structure and ground state.", "At its size, the gap in r²SCAN is typically 20 to 40% too narrow, by our tests, and can be under half the real one."]}, "run_times": {"this_property": ["HSE06 single point (28 atoms, 3×3×3 k-mesh): 64 s on 16 vCPUs (AMD EPYC).", "HSE06 DFPT permittivity and Born charges with their ground state (28 atoms, 3×3×3 k-mesh): 16 min on 32 vCPUs (Intel Xeon).", "r²SCAN DFPT permittivity and Born charges with their ground state (28 atoms, 3×3×3 k-mesh): 1.8 min on 16 vCPUs (AMD EPYC).", "r²SCAN DFPT permittivity and Born charges with their ground state (28 atoms, 5×5×5 k-mesh, further k-points of its own for the field's response): 3.6 min on 16 vCPUs (AMD EPYC).", "Together these used 10 vCPU-hours."]}}